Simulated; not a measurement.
{"formula": "MgZnTeSe", "space_group": "R3m", "property": "point defect", "of": {"defect": "Te vacancy"}, "method": {"name": "r²SCAN+rVV10 supercell at one k-point, searched from several starting structures in PBEsol, corrected for its size, and set against HSE06's band edges", "program": "VASP 6.6.1, with our DFT code for the band edges and the permittivity, and pydefect 0.10.1 for the correction", "known_error": "Seven anion vacancies' levels were 0.6 eV from measured ones on average; formation energies were 0.5 eV off for Schottky and Frenkel pairs, nearly all in halides, and a like calculation of neutral oxygen vacancies was 0.8 eV off."}, "notes": ["Charges from +2 to −4 were calculated, in a supercell of 48 atoms whose images lie 11.3 Å apart. There, at one mean-value k-point, away from Γ, VASP relaxed 21 defect structures with PBEsol, and then, with r²SCAN+rVV10, the best at each charge that the defect held. A relaxation stops, often at its first step in the second functional, once it is predicted to gain under 4 meV more in the first or 8 meV in the second, and that gain is counted. One that runs out of steps may have up to 50 meV left. The size correction (after Kumagai and Oba) uses a static permittivity of 8.4.", "The remaining notes are on the crystal's structure and ground state.", "The gap in r²SCAN+rVV10 is typically 20 to 30% too narrow, by our tests.", "With spin–orbit coupling a gap in r²SCAN+rVV10 is usually too narrow, so it needn't be nearer the real one than the gap without."], "caution": "Some of these results are doubtful; see the notes after them.", "structure": {"cell": {"a": 4.263, "c": 20.817}, "sites": [["Mg", "3a", 0, 0, 0], ["Zn", "3a", 0, 0, 0.4881], ["Te", "3a", 0, 0, 0.8654], ["Se", "3a", 0, 0, 0.37]], "relaxed_in": "r²SCAN+rVV10", "starting_structure": "a calculated one, made by putting other elements into a structure from the Materials Project or the Crystallography Open Database and relaxing it with the learned potential PET-OMat"}, "values": {"host_band_gap_eV": 2.54, "stable_charges": [2, 0, -1, -2], "transition_levels": [{"charges": "+2/0", "above_valence_band_eV": 1.08, "below_conduction_band_eV": 1.45}, {"charges": "0/-1", "above_valence_band_eV": 1.93, "below_conduction_band_eV": 0.6}, {"charges": "-1/-2", "above_valence_band_eV": 1.95, "below_conduction_band_eV": 0.59}], "formation_energy_with_fermi_level_at_valence_band_top_eV": {"+2": 0.49, "+1": 2.02, "0": 2.66, "-1": 4.6, "-2": 6.54, "-3": 9.65, "-4": 12.54}, "formation_energy_with_fermi_level_in_mid_gap_eV": 2.66, "growth_for_these_energies": {"favours_the_defect": "most", "chemical_potentials_from_elements_at_0_K_eV": {"Te": -1.07}, "in_equilibrium_with": ["the phases into which the crystal would decompose, in its place", "elemental Zn", "solid ZnTe from the Materials Project"]}, "opposite_growth": {"chemical_potentials_from_elements_at_0_K_eV": {"Te": 0.0}, "in_equilibrium_with": ["the phases into which the crystal would decompose, in its place", "elemental Te"], "adds_to_formation_energy_eV": 1.07}, "unpaired_electrons": {"+2": 0, "0": 0, "-1": 1, "-2": 0}, "capture_of_a_carrier": {"charge_before": 1, "captures": "hole", "zero_phonon_line_eV": 1.52, "relaxation_energy_eV": 0.96, "mean_phonon_energy_meV": 16, "huang_rhys_factor": 60.7, "classical_barrier_to_nonradiative_capture_eV": 0.08, "emission_peak_if_radiative_eV": 0.57, "emission_width_at_300_K_eV": 0.53}}, "ground_state": {"method": "r²SCAN+rVV10", "program": "our DFT code", "energy_above_hull_meV_per_atom": 38, "magnetic_order": "none"}, "notes_on_the_results": {"notes": ["Aligned by the mean electrostatic potential, HSE06's valence-band top lies 0.27 eV below r²SCAN+rVV10's, and its conduction-band bottom 0.10 eV above r²SCAN+rVV10's, whose gap is 2.16 eV with the supercell's settings. These values leave out spin–orbit coupling, which narrows the ground state's gap by 0.25 eV. Unless it is said below, a deep level stays put while those edges move, so its depth changes by that edge's shift.", "The level (+2/0) takes more than one electron at once (negative U), and there the charge +1 lies 0.44 eV higher.", "At a charge of +2, its 3 nearest Zn (at first 2.63 Å away) move about 0.6 Å outwards, and its nearest Mg (at first 2.80 Å away) moves about 0.7 Å outwards. At a charge of 0, one Zn atom nearby moves 1.0 Å towards the site, and then has 1 Zn at 2.50 Å, 1 Se at 2.59 Å and 1 Te at 2.77 Å, while 2 other Zn atoms move 0.5 to 0.8 Å. At a charge of −1, with one unpaired electron and 61% of the atoms' spin on three Zn, one Zn atom nearby moves 1.3 Å towards the site, and then has 2 Zn at 2.61 Å, 1 Se at 2.65 Å and 2 Te at 3.14 to 3.16 Å. At a charge of −2, one Zn atom nearby moves 1.3 Å towards the site, and then has 1 Mg at 2.78 Å, 2 Te at 2.79 to 2.98 Å, 1 Zn at 3.01 Å and 1 Se at 3.26 Å, while one other Zn atom moves 1.2 Å towards the site.", "These energies put the crystal 38 meV per atom above its competing phases of other formulas, so it is taken as level with them, which narrows the chemical potentials' range or fixes them.", "At a charge of +1 the defect can capture a hole from the valence-band top, which frees 1.52 eV. The atoms then move, by 7.6 amu^½ Å in mass-weighted distance, and give 0.96 eV to phonons, so the emission peaks at 0.57 eV. Of that relaxation, 0.14 eV is the correction for the cell's size, mostly for the ions' polarisation beyond it. The motion and its forces are only those within the cell. By the forces that set off that motion, the phonons' mean energy is 16 meV, and so the Huang–Rhys factor is 61. That makes the band 0.29 eV wide at half its height in the cold, and 0.53 eV at 300 K. The two states' parabolas cross 0.08 eV up, which is the classical barrier to capture without light. Any error in HSE06's gap passes into these energies. This capture is at the level (+2/+1), 1.52 eV above the valence-band top and 1.01 eV below the conduction-band bottom. That isn't among the levels above, since the state at a charge of +1 misses being stable by 0.44 eV where it comes nearest. In that state, with one unpaired electron and 48% of the atoms' spin on two Zn, one Mg and one Te, its 3 nearest Zn (at first 2.63 Å away) move by 0.1 to 0.4 Å outwards, and its nearest Mg (at first 2.80 Å away) moves about 0.2 Å inwards. Stiff modes rule the phonons' mean energy, so the Huang–Rhys factor is a lower bound. In our tests in GaN, this method's emission peaks were 0.15 to 0.9 eV too low.", "The size correction reaches 3.9 eV, so the energy at a charge of −3 and −4 is less sure. The charge −1 is stable by only 0.01 eV, which is within this method's error, so it may not be stable at all. Only the nearest neighbours are listed, so longer bonds may be left out. HSE06 often makes so wide a gap too narrow, by a few tenths of an eV or, in the widest, by over 2 eV, so levels may lie further from one edge or both than is given, and one just inside the true gap may be missed. The edges' error also passes into the formation energies of charged states, and of those with a shallow or localised carrier."]}, "run_times": {"this_property": ["Our DFT code, r²SCAN single point, 2 runs (4 atoms): 8 s (108 k-points) and 24 s (392 k-points) on 4 vCPUs.", "Our DFT code, r²SCAN single point with band energies, 2 runs (4 atoms, 108 k-points): 4 s (bands at 3 k-points) and 12 s (bands at 68 k-points) on 4 vCPUs (Intel Xeon).", "Our DFT code, HSE06 single point (4 atoms, 108 k-points): 14 s on 16 vCPUs (AMD EPYC).", "Our DFT code, r²SCAN single point with band energies (4 atoms, 196 k-points, bands at 4 k-points): 7 s on 4 vCPUs (AMD EPYC).", "Our DFT code, r²SCAN DFPT Γ-point phonons, permittivity and Born charges with their ground state (4 atoms, 196 k-points, further k-points of its own for the field's response): 57 s on 4 vCPUs (AMD EPYC).", "pydefect, finite-size charge corrections, 26 runs: 2 to 3 s each on 4 vCPUs, summing to 56 s.", "Its runs, timed or not, include those on the perfect crystal, and any on an element, but not those behind its hull of competing phases."]}}